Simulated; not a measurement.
{"formula": "MnBPO4(OH)2", "space_group": "P3_221", "property": "a calculation that gave no result", "of": {"calculation": "Bader's analysis"}, "method": {"name": "Bader's analysis, for the crystal as relaxed in r²SCAN+U (U = 1.7 eV on Mn)", "program": "dft"}, "notes": ["The remaining notes are on the crystal's structure and ground state.", "In our tests on oxides of divalent Mn or Ni, the gap in r²SCAN with a U was mostly too narrow, by up to 1.8 eV.", "r²SCAN+U can choose the wrong magnetic order, or give one to a crystal that really has none."], "structure": {"cell": {"a": 7.559, "c": 12.936}, "sites": [["Mn", "3a", 0.1229, 0, "2/3"], ["Mn", "3b", 0.2558, 0, "1/6"], ["H", "6c", 0.024, 0.6262, 0.733], ["H", "6c", 0.2851, 0.5995, 0.9291], ["B", "6c", 0.2404, 0.5483, 0.4621], ["P", "6c", 0.0881, 0.3334, 0.0986], ["O", "6c", 0.0137, 0.2248, 0.6657], ["O", "6c", 0.0453, 0.457, 0.5173], ["O", "6c", 0.0772, 0.8658, 0.5101], ["O", "6c", 0.1544, 0.7508, 0.7249], ["O", "6c", 0.2087, 0.5853, 0.8659], ["O", "6c", 0.2453, 0.7146, 0.3975]], "relaxed_in": "r²SCAN+U (U = 1.7 eV on Mn)", "starting_structure": "a calculated one from the Materials Project"}, "ground_state": {"method": "r²SCAN+U", "program": "dft", "energy_above_hull_meV_per_atom": 0, "magnetic_order": "ferrimagnetic"}, "notes_on_the_results": {"notes": ["The DFT code has no result, since this run didn't finish.", "The remaining notes are on the crystal's structure and ground state.", "Its opposed Mn moments are equal, as in an antiferromagnet, and it counts as ferrimagnetic only because no symmetry relates their sites."]}, "run_times": {"this_calculation": ["r²SCAN+U single point with Bader charges, stopped by an error, 3 runs (66 atoms, 72 k-points, spin-polarised): 1.9 to 5.4 min each on 16 vCPUs (AMD EPYC), summing to 11 min."]}}